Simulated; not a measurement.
{"step": "CO* → C* + O*", "face": "Ru(10-11)", "about": "Part of a network of reactions for the thermal atomic layer deposition of Ru on itself. The slab was cut from the crystal at rev-vdW-DF2's lattice (a = 2.711, c = 4.276 Å), and is 6.5 Å thick, with its lowest 50% of atoms held. In rev-vdW-DF2 its surface energy is 10% above that of the lowest face that was tried, (0001). In rev-vdW-DF2's tests of this slab with Cl, CO and an adatom, a finer k-mesh than the energies' moved an energy of adsorption by up to 0.02 eV (1.0%), a wider cell (where the site was the same) by 0.008 eV (0.4%), and more held layers by 0.09 eV (4.8%), where the percentages are of those energies' mean size.", "method": "Plane-wave PAW DFT in our DFT code. rev-vdW-DF2 made the structures and vibrations, from starts that learned potentials proposed, and r²SCAN+rVV10, optB88-vdW and RPBE are single points on those structures. optB88-vdW is close kin to rev-vdW-DF2, so their agreement shows little, and RPBE has no dispersion, so it binds large fragments too weakly. A star marks what is adsorbed. Each fragment is alone in its cell on a clean face, where a film that grows is crowded and rough. Energies are electronic, with no zero-point energy unless they say so. The slab is Ru56, with its lowest 28 atoms held, in a cell of 0.93 nm² by 22.5 Å, with a dipole correction. Its k-mesh is 2×2 shifted for structures and 3×3 for energies, which are extrapolated from a Gaussian smearing of 0.2 eV. Each energy had a search for lower electronic states. rev-vdW-DF2's also tested for a magnet, and the other methods have spin only where it found one. Wavenumbers are with the slab held still, so by the reduced mass the stretch of a bond to one of its atoms is too low, by up to about half where that atom is much the lighter. Reactants and products are each at their lowest found, and apart, from runs that aren't among those timed here. Free molecules and solids were relaxed in rev-vdW-DF2 too, in cells and meshes of their own, and each method has one cutoff for them and the slab. Atoms count as bonded within 1.22 times the sum of their covalent radii plus 0.1 Å, and hollows of different stacking aren't told apart.", "search": "The learned potential PET-MAD began 18 scans and 40 guesses with the bonds half made, and refined the lowest, which it also tried at 24 other places. Another learned potential climbed from 32 copies of the lowest tops. DFT tried 4 of the lowest paths, and a lower one may exist. Moves between sites and conformers are taken to be faster than the step. One calculator jumped between all these structures, which is the likely cause of any warning on its trajectory's energy.", "known_errors": ["Against 15 barriers of small molecules on Ru, Rh, Ir and NiAl, derived from measurements (three are those of functionals that match molecular beams, one of them RPBE), the mean absolute error was 0.41 eV (46% of the mean size) in rev-vdW-DF2, 0.50 (55%) in r²SCAN+rVV10, 0.35 (39%) in optB88-vdW and 0.16 (18%) in RPBE. On average rev-vdW-DF2 put the 7 from the gas 0.56 eV (77%) too low, the 5 splittings on the surface 0.29 eV (31%) too low and the 3 recombinations 0.28 eV (22%) too high. In rev-vdW-DF2, 29 differences between them of over 0.2 eV (0.87 on average) were 58% off, and 86% had the right sign. So rev-vdW-DF2 missed our pass mark (0.2 eV and 25%, with differences under 50% off and 85% right in sign). RPBE met it. Trends between faces are barely tested. No measured case had a halogen, a precursor or a large ligand, or was on Mo or a silicide.", "A random 162 steps were searched again on PET-MAD alone, about three times as hard and from another seed. In rev-vdW-DF2 its top was over 0.1 eV lower (about 14% of a typical barrier) in 24, and that much higher in 11. Only 10 of the lower ones were converged saddles that lead to the products, and those were at most 0.5 eV lower.", "As a test of the program alone, VASP made r²SCAN+rVV10 single points on the same structures for 1099 steps of smaller fragments without spin. Its barriers differed from our DFT code's by a mean 0.004 eV (0.6% of their mean size), and by at most 0.03."], "outcome": "The top is a saddle that was converged on DFT's forces, with a negative curvature along its mode. DFT relaxations from its two sides gave the structures before and after it. Those could stop at 0.05 eV/Å, so either may be a shelf and no true minimum.", "top_above_the_reactants_eV": {"rev-vdW-DF2": 1.51, "r²SCAN+rVV10": 1.5, "optB88-vdW": 1.59, "RPBE": 1.73, "range": "0.23 eV, 15% of their mean size (0.09 eV without RPBE)"}, "top_above_the_free_molecule_eV": {"rev-vdW-DF2": -0.68, "r²SCAN+rVV10": -0.87, "optB88-vdW": -0.47, "RPBE": 0.1, "range": "0.97 eV, 183% of their mean size (0.40 eV without RPBE)", "signs": "differ, but only by RPBE's"}, "reaction_energy_eV": {"rev-vdW-DF2": -0.78, "r²SCAN+rVV10": -0.95, "optB88-vdW": -0.69, "RPBE": -0.52, "range": "0.43 eV, 59% of their mean size (0.26 eV without RPBE)", "signs": "agree"}, "rates": {"about": "By transition-state theory, at kT/h over the highest in free energy of the top and the two sides, with no tunnelling, diffusion or count of equivalent paths. Where two fragments meet, a constant is per site, and is to be multiplied by both coverages. The adsorbate's atoms vibrate harmonically on a rigid slab, with imaginary modes and those under 50 cm⁻¹ raised to that, which understates the entropy of what is loosely bound.", "°C": [200, 300, 400], "forward": {"rev-vdW-DF2_zero_point_change_to_the_top_eV": -0.05, "rev-vdW-DF2_prefactor_over_the_top_at_300_°C_per_s": "1.9e+12", "log10_rate_constant_per_s": {"rev-vdW-DF2": [-3.3, -0.5, 1.4], "r²SCAN+rVV10": [-3.2, -0.5, 1.4], "optB88-vdW": [-4.1, -1.3, 0.8], "RPBE": [-5.6, -2.5, -0.3], "range": [2.4, 2.0, 1.7], "range_without_RPBE": [0.9, 0.8, 0.6]}}, "backward": {"rev-vdW-DF2_zero_point_change_to_the_top_eV": -0.04, "rev-vdW-DF2_prefactor_over_the_top_at_300_°C_per_s": "1.2e+13", "log10_rate_constant_per_s": {"rev-vdW-DF2": [-10.9, -6.7, -3.7], "r²SCAN+rVV10": [-12.6, -8.1, -4.9], "optB88-vdW": [-10.8, -6.6, -3.6], "RPBE": [-10.5, -6.4, -3.4], "range": [2.1, 1.7, 1.5], "range_without_RPBE": [1.8, 1.5, 1.3]}}, "from_the_gas": {"about": "Of an ideal gas that is trapped at every collision, and then either leaves or takes this step, on 15 sites a nm².", "collisions_per_site_and_s_at_10_Pa": [15000.0, 14000.0, 13000.0], "log10_chance_per_collision": {"rev-vdW-DF2": [0.0, 0.0, 0.0], "r²SCAN+rVV10": [0.0, 0.0, 0.0], "optB88-vdW": [0.0, -0.1, -0.3], "RPBE": [-4.7, -4.5, -4.3], "range": [4.7, 4.5, 4.3], "range_without_RPBE": [0.0, 0.1, 0.3]}}}, "in_rev-vdW-DF2": {"apart": {"CO*": "C to 4 Ru", "C*": "C to 5 Ru", "O*": "O to 3 Ru"}, "along_the_path": {"before": {"eV_against_the_top_on_the_structures_mesh": -1.52, "parting_C1–O2_Å": 1.21, "bonded": "C to 4 Ru"}, "top": {"eV_against_the_top_on_the_structures_mesh": 0.0, "parting_C1–O2_Å": 1.76, "bonded": "C to 4 Ru; O to 3 Ru"}, "after": {"eV_against_the_top_on_the_structures_mesh": -1.27, "parting_C1–O2_Å": 2.57, "bonded": "C to 5 Ru; O to 3 Ru"}}, "at_the_top": {"bonds_to_the_slab_Å": {"C1–Ru(s)": [2.05, 2.06, 2.06, 2.06], "O2–Ru(s)": [2.14, 2.14, 2.32]}, "own_bonds_Å": {"C1–O2": 1.76}, "bader_charge_e": -1.21, "bader_charges_e": {"C1": -0.46, "O2": -0.75}, "work_function_eV": {"clean": 5.2, "with_it": 5.37}, "d_band_centre_of_the_bonded_atoms_when_clean_eV": -1.38, "largest_move_of_a_slab_atom_Å": 0.07, "wavenumbers_cm-1": "562i 237 292 382 462 515", "structure_Å": "C1 0.00 0.00 0.56; O2 1.57 0.01 1.35; Ru(s) 1.28 -1.39 -0.24; Ru(s) 1.28 1.40 -0.24; Ru(s) -1.42 -1.39 0.06; Ru(s) -1.42 1.39 0.05; Ru(s) 3.49 0.01 0.04"}}, "notes": ["No barrier was sought between the gas and its adsorbed state."], "run_times": ["a search for a fragment's poses with the learned potential PET-MAD (58 atoms): 100 s on 16 vCPUs (AMD EPYC).", "a search for a step's saddles with the learned potential PET-MAD (58 atoms): 383 s on 16 vCPUs (Intel Xeon).", "rev-vdW-DF2 search for a saddle and its ends in our DFT code, with the learned potential PET-MAD choosing the steps, 2 runs (58 atoms): 282 to 505 s each on 16 vCPUs (AMD EPYC).", "rev-vdW-DF2 relaxation of a slab in our DFT code (56 atoms): 27 s on 16 vCPUs (AMD EPYC).", "rev-vdW-DF2 single point on a slab in our DFT code, with a search for lower electronic states, 3 runs (56 to 58 atoms): 19 to 659 s each on 16 vCPUs (AMD EPYC, Intel Xeon).", "r²SCAN+rVV10 single point on a slab in our DFT code, with a search for lower electronic states, 2 runs (56 to 58 atoms): 134 to 251 s each on 16 vCPUs (AMD EPYC, Intel Xeon).", "optB88-vdW single point on a slab in our DFT code, with a search for lower electronic states, 2 runs (56 to 58 atoms): 45 s each on 16 vCPUs (AMD EPYC).", "RPBE single point on a slab in our DFT code, with a search for lower electronic states, 2 runs (56 to 58 atoms): 42 to 65 s each on 16 vCPUs (Intel Xeon).", "searches for saddles and their ends with a learned potential, and not DFT (58 atoms): 17 s on one shared H100.", "rev-vdW-DF2 force constants of an adsorbate by finite differences in our DFT code (58 atoms): 529 s on 16 vCPUs (Intel Xeon)."]}